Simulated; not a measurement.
{"formula": "CrRh8", "space_group": "I4/mmm", "property": "electron–phonon coupling and superconductivity", "method": {"name": "An attempt at harmonic phonons and their coupling to the electrons by linear response in r²SCAN, without spin–orbit coupling, and then at the isotropic Eliashberg equations, with an assumed μ* of 0.13, the conventional value (arXiv:cond-mat/9604124), which we take at the phonons' root mean square energy", "program": "dft", "known_error": "In our tests on 39 superconductors it gave 0.3 to 5.5 times the measured transition temperature, and typically 1.3 times, on 20 its λ was typically 1.5 times the value inferred from experiment, and a few metals that hardly superconduct, or don't, got transitions of up to 12 K."}, "notes": ["Spin fluctuations are left out, and if they are strong here they would lower the transition, or remove it.", "The remaining notes are on the crystal's structure and ground state.", "r²SCAN puts the magnetic metals Cr, Fe and Co too low in energy beside many of their compounds, so one that has been made can seem unstable, most of all where that element is among its competing phases.", "r²SCAN can give a metal moments that are too large, or that the real one lacks, and can choose the wrong order."], "caution": "Some of these results are doubtful; see the notes after them.", "values": {"electron_phonon_coupling_lambda": null, "superconducting_temperature_K": null}, "structure": {"cell": {"a": 8.054, "c": 3.789}, "sites": [["Cr", "2a", 0, 0, 0], ["Rh", "8h", 0.3359, 0.3359, 0], ["Rh", "8i", 0.3311, 0, 0]], "relaxed_in": "r²SCAN", "starting_structure": "a calculated one, made by putting other elements into a structure from the Materials Project or the Crystallography Open Database and relaxing it with the learned potential PET-OMat"}, "ground_state": {"method": "r²SCAN", "program": "dft", "energy_above_hull_meV_per_atom": 3, "magnetic_order": "ferrimagnetic"}, "notes_on_the_results": {"notes": ["No value is given. The ground state has moments, which a run in PBEsol didn't keep, and this calculation is of the crystal without them.", "The run's numbers follow all the same. They may be far off.", "The DFT code relaxed the crystal again in r²SCAN, where its volume is 1.4% smaller. Linear response gave its harmonic phonons and their coupling to the electrons, on a mesh that stands for a supercell 11 Å wide. The electrons' smearing of 0.4 eV, with which the phonons were calculated, can hide a weak charge-density wave. For the sums over the Fermi surface, the phonons and their coupling were interpolated onto a much denser mesh.", "Coupling: λ = 0.50, with 1.13 states per eV per atom at r²SCAN's Fermi level. The phonons that couple have a logarithmic mean of 21.2 meV and a root mean square of 22.1 meV, so λ⟨ω²⟩ = 246 meV². That product goes inversely as the mass of the atoms that move, so it weighs light atoms most, and compares the strength of scattering only between crystals of like masses. The highest phonon is 32.8 meV.", "Phonons under 21.6 meV give half of λ. By wavevector, the 46% of the zone that couples most strongly gives half. The three lowest of the 27 branches give 10%. By the atoms that move, Cr gives 0.07 and Rh gives 0.43.", "Transition: the isotropic Eliashberg equations give 1.7 K with an assumed repulsion of μ* = 0.13 at the phonons' root mean square energy, 2.9 K with 0.10 and 0.88 K with 0.16. McMillan's formula gives 1.9 K, and Allen and Dynes's 1.9 K.", "The anisotropic equations, which let the gap vary over the Fermi surface as it can in a clean crystal, and follow the density of states away from the Fermi level, give 2.0 K. At a quarter of that temperature, the middle 90% of the states at the Fermi level have gaps of 0.24 to 0.35 meV, a spread of 35% of their mean.", "The coupling makes the electrons 1 + λ = 1.50 times as heavy, and with that their heat capacity over the temperature is γ = 36.04 mJ/(mol K²) per formula unit. The bands alone give a plasma energy of E = 5.5 eV and a Fermi speed of v = 0.37 × 10⁶ m/s, in the mean over directions. Without defects, the London penetration depth is then ħc√(1 + λ)/E = 44 nm. Mitrović's fit gives a superconducting gap of Δ = 0.261 meV for the isotropic transition, and so a coherence length of ħv/(πΔ(1 + λ)) = 198 nm.", "With an eighth of the points on the mesh for the Fermi surface, λ comes out 1% lower, and the transition within 0.1 K. The density of states on the mesh for the Fermi surface is 4% above the converged one, so λ is probably about as much too high. The figure that is given for the states at the Fermi level is the converged one, and not the mesh's. The phonons' own mesh wasn't refined. The phonons were calculated directly at none of the wavevectors that would double the primitive cell, so an instability there could be missed."]}, "run_times": {"this_property": ["r²SCAN single point, 2 runs (9 atoms): 4 s (81 k-points) and 24 s (648 k-points) on 4 vCPUs (Intel Xeon).", "r²SCAN relaxation (9 atoms, 320 k-points, 6 steps): 18 s on 4 vCPUs (Intel Xeon).", "r²SCAN DFPT electron–phonon coupling with its ground state, Boltzmann resistivity and Eliashberg equations (9 atoms, 9×9×9 k-mesh, 3×3×3 q-mesh, 22×22×22 fine k- and q-mesh): 2.2 h on 60 vCPUs (Intel Xeon).", "Together these used 130 vCPU-hours."]}}